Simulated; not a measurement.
{"formula": "HfNb2Al", "space_group": "P2_1/m", "property": "electric field gradients and quadrupole couplings", "method": {"name": "r²SCAN", "program": "dft", "known_error": "In our tests on 74 crystals, 83 quadrupole couplings of various elements lay typically 10% from the measured ones, and within 25% four times in five, though small ones can be far off."}, "notes": ["The gradients are for atoms at rest. Vzz is the tensor's principal value of largest size. A coupling is the size of eQVzz/h, for the isotope's tabulated quadrupole moment Q (Stone, IAEA, INDC(NDS)-0833, 2021). A site's number counts its element's sites in the structure's order.", "Spin–orbit coupling is left out, which can move the gradients at and beside Hf. In our tests it moved some heavy elements' by next to nothing, and Bi's in Bi₂Se₃ by over half."], "caution": "Some of these results are doubtful; see the notes after them.", "structure": {"cell": {"a": 3.413, "b": 4.34, "c": 10.241, "beta": 99.55}, "sites": [["Hf", "2e", 0.1953, 0.25, 0.3923], ["Nb", "2e", 0.5657, 0.25, 0.132], ["Nb", "2e", 0.9462, 0.25, 0.892], ["Al", "2e", 0.3387, 0.25, 0.6761]], "relaxed_in": "r²SCAN", "starting_structure": "a calculated one from the Alexandria database"}, "values": {"sites": {"Hf": {"Vzz_1e21_V_per_m2": 18.0, "asymmetry": 0.3, "isotope": "177Hf", "quadrupole_coupling_size_MHz": 1468, "highest_NQR_line_MHz": 312}, "Nb1": {"Vzz_1e21_V_per_m2": -3.77, "asymmetry": 0.83, "isotope": "93Nb", "quadrupole_coupling_size_MHz": 29.2, "highest_NQR_line_MHz": 4.57}, "Nb2": {"Vzz_1e21_V_per_m2": 6.31, "asymmetry": 0.28, "isotope": "93Nb", "quadrupole_coupling_size_MHz": 48.8, "highest_NQR_line_MHz": 8.09}, "Al": {"Vzz_1e21_V_per_m2": 2.18, "asymmetry": 0.16, "Vzz_axis": "along a", "isotope": "27Al", "quadrupole_coupling_size_MHz": 7.73, "highest_NQR_line_MHz": 2.31}}}, "ground_state": {"method": "r²SCAN", "program": "dft", "energy_above_hull_meV_per_atom": 55, "magnetic_order": "none"}, "notes_on_the_results": {"notes": ["By Löwdin's projections, Al's p orbital along the axis of Vzz holds 0.74 electrons, and the two across it 0.88 each on average. These counts move charge from anions to cations, so they compare only between sites with like neighbours, and to about 0.03 electron. In our tests an imbalance of under 0.2 electron followed the gradient poorly.", "At Hf, Nb1 and Nb2, a coarser mesh of k-points may change the gradient by up to a quarter, or by 0.04 × 10²¹ V/m² where it is small.", "Where the asymmetry is near 1, Vzz's sign and axis say little.", "The remaining notes are on the crystal's structure and ground state.", "The crystal's structure is within 0.1 Å of space group Cmcm."]}, "run_times": {"this_property": ["r²SCAN single point with electric field gradients, 2 runs (8 atoms): 20 s (1,350 k-points) and 39 s (2,688 k-points) on 16 vCPUs (AMD EPYC).", "r²SCAN single point (8 atoms, 576 k-points): 15 s on 16 vCPUs (AMD EPYC).", "Together these used 20 vCPU-minutes."]}}